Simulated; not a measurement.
{"series": "H at the O vacancy of amorphous SiO₂ in a stack of SiO₂ on strained Si₀.₅Ge₀.₅(001), by its depth at interface 1, strained Si₀.₅Ge₀.₅(001) under SiO₂", "what_changes": "its depth, and with it the local bonds and strain, which differ from site to site", "about": "These values are gathered from the members' own records, and the series may have further members that aren't given here. A pair of members is compared in the methods that have both. The methods disagree on it if two put it in opposite orders, each by more than any stated margin, and it's otherwise too close to tell if one is within that margin. Signs are counted likewise. A percentage is null where the mean size is within the margin. Agreement between methods doesn't show that they're right.", "quantities": [{"quantity": "the binding energy against the free atoms or radicals, in eV, with the Fermi level at mid-gap in Si₀.₅Ge₀.₅", "methods_and_checks": ["Plane-wave PAW DFT, with waves that fade out about a cutoff of 510 eV and end at 561, the one k-point (¼, ¼, ¼) and 0.01 eV of Gaussian smearing. The meta-GGA r²SCAN and the screened hybrid HSE06 each relaxed all the atoms, at a fixed lattice. The learned potential PET-MAD proposed the forms. Each defect is in its lowest held charge, and a group such as OH is whole unless a note says otherwise. A layer's band edges are calculated apart, in the same functional on a k-mesh, and lined up by the potential at its inner atoms. They are the bulk material's, and lack a thin layer's confinement, though a monolayer's are those of the lone sheet. A crystal's have r²SCAN's shift from spin–orbit coupling, which nothing else has, and a glass's lie in the tails of its bands. Against 10 measured activation energies of H₂'s reaction with dangling bonds and of the H's loss, with zero-point terms, HSE06 was 0.35 eV off on average (16% of their size). That missed our marks, but beat predicting no change between like cases. The others' mean misses were: HISS 0.36 eV (17%), r²SCAN 0.39 eV (18%). At the Si and Ge of a channel, its barriers counted from H₂ in the gas were on average 0.33 eV too low (21%), and its energies to free an H atom 0.48 eV too high (18%). Some of the measured barriers count from H₂ dissolved in the oxide, which could move that first error by 0.1 eV (6%) either way. Those are all in Si, SiGe, SiC or SiO₂, and no other material's, passivant's or step's energy was checked. r²SCAN's anharmonic X–H stretches were on average 2.6% from 12 measured ones, some of them on free surfaces. That failed our check, as it did no better between like cases than predicting no change. Against 10 measured levels of dangling bonds at Si and SiC under SiO₂, HSE06 was 0.58 eV off on average (28% of the gap). That failed our check, as it did no better between like cases than predicting no change. On Si its +1/0 levels were on average 0.31 eV too low (28%), and its 0/−1 levels 0.13 eV too high (12%). On SiC those of a C adatom over a second-layer C, which may not be the measured centre, were 2.01 eV too high (62%). Against 46 measured levels of main-group defects in bulk crystals, placed in the middle of such stacks' channels, HSE06 gave a value for 43, and was 0.13 eV off on average (7% of the gap). That missed our marks, but beat predicting no change between like cases. Against 24 measured levels of transition metals placed likewise, HSE06 was 0.18 eV off on average (13% of the gap). That passed our check. Against 9 measured levels in insulators, which are less surely assigned, HSE06 gave a value for 7, and was 0.54 eV off on average (8% of the insulator's calculated gap), mostly too low. That missed our marks, but beat predicting no change between like cases. Against 36 measured valence offsets at insulators, HSE06 was 0.73 eV off on average (36% of their size), mostly too low. That missed our marks, but beat predicting no change between like cases. HSE06's isotropic hyperfine couplings were a median of 22% from 9 measured ones. That missed our marks, but beat predicting no change between like cases. For SiO₂ on strained Si₀.₅Ge₀.₅(001), the HSE06 barrier for electrons from Si₀.₅Ge₀.₅ into amorphous SiO₂, as a mean over its interfaces, is 0.70 eV (23%) under one laboratory's measurement. On SiO₂ on strained Si₀.₅Ge₀.₅(001): The disorder of so small a cell leaves a built-in field of about 0.5 V/nm in the film, in HSE06, which shifts its levels with depth."], "members": [{"member": "at a depth of -0.3 Å (O208, which was bonded to two Si)", "HSE06": 1.71, "HISS": 1.84, "r²SCAN": 1.87}, {"member": "at a depth of 0.4 Å (O203, which was bonded to two Si)", "note": "At mid-gap HSE06 has the charge 0 when bare, and −1 with the passivant.", "HSE06": 1.51, "HISS": 1.39, "r²SCAN": 1.79}, {"member": "at a depth of 1.8 Å (O200, which was bonded to two Si)", "HSE06": 1.56, "HISS": 1.79, "r²SCAN": 1.73}, {"member": "at a depth of 5.6 Å (O153, which was bonded to two Si)", "HSE06": 1.69, "HISS": 2.03, "r²SCAN": 1.81}], "agreement": {"margin": 0.05, "all methods": {"on_each_member's_sign": {"agree": 4, "disagree": 0}, "on_each_pair's_order": {"agree": 2, "disagree": 2, "too_close_to_tell": 2}}, "HISS against HSE06": {"on_each_member's_sign": {"agree": 4, "disagree": 0}, "on_each_pair's_order": {"agree": 3, "disagree": 0, "too_close_to_tell": 3}, "mean_difference": 0.145, "mean_absolute_difference_as_percent_of_the_mean_size": 12.7, "mean_absolute_difference_in_changes_between_members_as_percent_of_their_mean_size": 202.7}, "r²SCAN against HSE06": {"on_each_member's_sign": {"agree": 4, "disagree": 0}, "on_each_pair's_order": {"agree": 3, "disagree": 0, "too_close_to_tell": 3}, "mean_difference": 0.183, "mean_absolute_difference_as_percent_of_the_mean_size": 11.3, "mean_absolute_difference_in_changes_between_members_as_percent_of_their_mean_size": 67.1}}}, {"quantity": "the energy that passivation takes up, in eV, with atoms exchanged with their elements and the Fermi level at mid-gap in Si₀.₅Ge₀.₅", "methods_and_checks": ["Plane-wave PAW DFT, with waves that fade out about a cutoff of 510 eV and end at 561, the one k-point (¼, ¼, ¼) and 0.01 eV of Gaussian smearing. The meta-GGA r²SCAN and the screened hybrid HSE06 each relaxed all the atoms, at a fixed lattice. The learned potential PET-MAD proposed the forms. Each defect is in its lowest held charge, and a group such as OH is whole unless a note says otherwise. A layer's band edges are calculated apart, in the same functional on a k-mesh, and lined up by the potential at its inner atoms. They are the bulk material's, and lack a thin layer's confinement, though a monolayer's are those of the lone sheet. A crystal's have r²SCAN's shift from spin–orbit coupling, which nothing else has, and a glass's lie in the tails of its bands. Against 10 measured activation energies of H₂'s reaction with dangling bonds and of the H's loss, with zero-point terms, HSE06 was 0.35 eV off on average (16% of their size). That missed our marks, but beat predicting no change between like cases. The others' mean misses were: HISS 0.36 eV (17%), r²SCAN 0.39 eV (18%). At the Si and Ge of a channel, its barriers counted from H₂ in the gas were on average 0.33 eV too low (21%), and its energies to free an H atom 0.48 eV too high (18%). Some of the measured barriers count from H₂ dissolved in the oxide, which could move that first error by 0.1 eV (6%) either way. Those are all in Si, SiGe, SiC or SiO₂, and no other material's, passivant's or step's energy was checked. r²SCAN's anharmonic X–H stretches were on average 2.6% from 12 measured ones, some of them on free surfaces. That failed our check, as it did no better between like cases than predicting no change. Against 10 measured levels of dangling bonds at Si and SiC under SiO₂, HSE06 was 0.58 eV off on average (28% of the gap). That failed our check, as it did no better between like cases than predicting no change. On Si its +1/0 levels were on average 0.31 eV too low (28%), and its 0/−1 levels 0.13 eV too high (12%). On SiC those of a C adatom over a second-layer C, which may not be the measured centre, were 2.01 eV too high (62%). Against 46 measured levels of main-group defects in bulk crystals, placed in the middle of such stacks' channels, HSE06 gave a value for 43, and was 0.13 eV off on average (7% of the gap). That missed our marks, but beat predicting no change between like cases. Against 24 measured levels of transition metals placed likewise, HSE06 was 0.18 eV off on average (13% of the gap). That passed our check. Against 9 measured levels in insulators, which are less surely assigned, HSE06 gave a value for 7, and was 0.54 eV off on average (8% of the insulator's calculated gap), mostly too low. That missed our marks, but beat predicting no change between like cases. Against 36 measured valence offsets at insulators, HSE06 was 0.73 eV off on average (36% of their size), mostly too low. That missed our marks, but beat predicting no change between like cases. HSE06's isotropic hyperfine couplings were a median of 22% from 9 measured ones. That missed our marks, but beat predicting no change between like cases. For SiO₂ on strained Si₀.₅Ge₀.₅(001), the HSE06 barrier for electrons from Si₀.₅Ge₀.₅ into amorphous SiO₂, as a mean over its interfaces, is 0.70 eV (23%) under one laboratory's measurement. On SiO₂ on strained Si₀.₅Ge₀.₅(001): The disorder of so small a cell leaves a built-in field of about 0.5 V/nm in the film, in HSE06, which shifts its levels with depth."], "members": [{"member": "at a depth of -0.3 Å (O208, which was bonded to two Si)", "HSE06": 0.56, "HISS": 0.42, "r²SCAN": 0.47}, {"member": "at a depth of 0.4 Å (O203, which was bonded to two Si)", "note": "At mid-gap HSE06 has the charge 0 when bare, and −1 with the passivant.", "HSE06": 0.76, "HISS": 0.87, "r²SCAN": 0.55}, {"member": "at a depth of 1.8 Å (O200, which was bonded to two Si)", "HSE06": 0.7, "HISS": 0.47, "r²SCAN": 0.6}, {"member": "at a depth of 5.6 Å (O153, which was bonded to two Si)", "HSE06": 0.57, "HISS": 0.23, "r²SCAN": 0.52}], "agreement": {"margin": 0.05, "all methods": {"on_each_member's_sign": {"agree": 4, "disagree": 0}, "on_each_pair's_order": {"agree": 2, "disagree": 0, "too_close_to_tell": 4}}, "HISS against HSE06": {"on_each_member's_sign": {"agree": 4, "disagree": 0}, "on_each_pair's_order": {"agree": 4, "disagree": 0, "too_close_to_tell": 2}, "mean_difference": -0.15, "mean_absolute_difference_as_percent_of_the_mean_size": 31.7, "mean_absolute_difference_in_changes_between_members_as_percent_of_their_mean_size": 197.3}, "r²SCAN against HSE06": {"on_each_member's_sign": {"agree": 4, "disagree": 0}, "on_each_pair's_order": {"agree": 3, "disagree": 0, "too_close_to_tell": 3}, "mean_difference": -0.112, "mean_absolute_difference_as_percent_of_the_mean_size": 17.4, "mean_absolute_difference_in_changes_between_members_as_percent_of_their_mean_size": 67.1}}}, {"quantity": "the level +1/0 with the passivant, in eV over the valence edge of Si₀.₅Ge₀.₅", "methods_and_checks": ["Plane-wave PAW DFT, with waves that fade out about a cutoff of 510 eV and end at 561, the one k-point (¼, ¼, ¼) and 0.01 eV of Gaussian smearing. The meta-GGA r²SCAN and the screened hybrid HSE06 each relaxed all the atoms, at a fixed lattice. The learned potential PET-MAD proposed the forms. Each defect is in its lowest held charge, and a group such as OH is whole unless a note says otherwise. A layer's band edges are calculated apart, in the same functional on a k-mesh, and lined up by the potential at its inner atoms. They are the bulk material's, and lack a thin layer's confinement, though a monolayer's are those of the lone sheet. A crystal's have r²SCAN's shift from spin–orbit coupling, which nothing else has, and a glass's lie in the tails of its bands. Against 10 measured activation energies of H₂'s reaction with dangling bonds and of the H's loss, with zero-point terms, HSE06 was 0.35 eV off on average (16% of their size). That missed our marks, but beat predicting no change between like cases. The others' mean misses were: HISS 0.36 eV (17%), r²SCAN 0.39 eV (18%). At the Si and Ge of a channel, its barriers counted from H₂ in the gas were on average 0.33 eV too low (21%), and its energies to free an H atom 0.48 eV too high (18%). Some of the measured barriers count from H₂ dissolved in the oxide, which could move that first error by 0.1 eV (6%) either way. Those are all in Si, SiGe, SiC or SiO₂, and no other material's, passivant's or step's energy was checked. r²SCAN's anharmonic X–H stretches were on average 2.6% from 12 measured ones, some of them on free surfaces. That failed our check, as it did no better between like cases than predicting no change. Against 10 measured levels of dangling bonds at Si and SiC under SiO₂, HSE06 was 0.58 eV off on average (28% of the gap). That failed our check, as it did no better between like cases than predicting no change. On Si its +1/0 levels were on average 0.31 eV too low (28%), and its 0/−1 levels 0.13 eV too high (12%). On SiC those of a C adatom over a second-layer C, which may not be the measured centre, were 2.01 eV too high (62%). Against 46 measured levels of main-group defects in bulk crystals, placed in the middle of such stacks' channels, HSE06 gave a value for 43, and was 0.13 eV off on average (7% of the gap). That missed our marks, but beat predicting no change between like cases. Against 24 measured levels of transition metals placed likewise, HSE06 was 0.18 eV off on average (13% of the gap). That passed our check. Against 9 measured levels in insulators, which are less surely assigned, HSE06 gave a value for 7, and was 0.54 eV off on average (8% of the insulator's calculated gap), mostly too low. That missed our marks, but beat predicting no change between like cases. Against 36 measured valence offsets at insulators, HSE06 was 0.73 eV off on average (36% of their size), mostly too low. That missed our marks, but beat predicting no change between like cases. HSE06's isotropic hyperfine couplings were a median of 22% from 9 measured ones. That missed our marks, but beat predicting no change between like cases. For SiO₂ on strained Si₀.₅Ge₀.₅(001), the HSE06 barrier for electrons from Si₀.₅Ge₀.₅ into amorphous SiO₂, as a mean over its interfaces, is 0.70 eV (23%) under one laboratory's measurement. On SiO₂ on strained Si₀.₅Ge₀.₅(001): The disorder of so small a cell leaves a built-in field of about 0.5 V/nm in the film, in HSE06, which shifts its levels with depth."], "members": [{"member": "at a depth of -0.3 Å (O208, which was bonded to two Si)", "HISS": 0.42, "TASK": 0.18, "r²SCAN": 0.12}, {"member": "at a depth of 0.4 Å (O203, which was bonded to two Si)", "HSE06": 0.21, "HISS": 0.38, "TASK": -0.06, "r²SCAN": -0.07}, {"member": "at a depth of 1.8 Å (O200, which was bonded to two Si)", "HSE06": 0.22, "HISS": 0.26, "TASK": -0.02, "r²SCAN": -0.03}, {"member": "at a depth of 5.6 Å (O153, which was bonded to two Si)", "r²SCAN": -0.15}]}, {"quantity": "the level 0/−1 with the passivant, in eV over the valence edge of Si₀.₅Ge₀.₅", "methods_and_checks": ["Plane-wave PAW DFT, with waves that fade out about a cutoff of 510 eV and end at 561, the one k-point (¼, ¼, ¼) and 0.01 eV of Gaussian smearing. The meta-GGA r²SCAN and the screened hybrid HSE06 each relaxed all the atoms, at a fixed lattice. The learned potential PET-MAD proposed the forms. Each defect is in its lowest held charge, and a group such as OH is whole unless a note says otherwise. A layer's band edges are calculated apart, in the same functional on a k-mesh, and lined up by the potential at its inner atoms. They are the bulk material's, and lack a thin layer's confinement, though a monolayer's are those of the lone sheet. A crystal's have r²SCAN's shift from spin–orbit coupling, which nothing else has, and a glass's lie in the tails of its bands. Against 10 measured activation energies of H₂'s reaction with dangling bonds and of the H's loss, with zero-point terms, HSE06 was 0.35 eV off on average (16% of their size). That missed our marks, but beat predicting no change between like cases. The others' mean misses were: HISS 0.36 eV (17%), r²SCAN 0.39 eV (18%). At the Si and Ge of a channel, its barriers counted from H₂ in the gas were on average 0.33 eV too low (21%), and its energies to free an H atom 0.48 eV too high (18%). Some of the measured barriers count from H₂ dissolved in the oxide, which could move that first error by 0.1 eV (6%) either way. Those are all in Si, SiGe, SiC or SiO₂, and no other material's, passivant's or step's energy was checked. r²SCAN's anharmonic X–H stretches were on average 2.6% from 12 measured ones, some of them on free surfaces. That failed our check, as it did no better between like cases than predicting no change. Against 10 measured levels of dangling bonds at Si and SiC under SiO₂, HSE06 was 0.58 eV off on average (28% of the gap). That failed our check, as it did no better between like cases than predicting no change. On Si its +1/0 levels were on average 0.31 eV too low (28%), and its 0/−1 levels 0.13 eV too high (12%). On SiC those of a C adatom over a second-layer C, which may not be the measured centre, were 2.01 eV too high (62%). Against 46 measured levels of main-group defects in bulk crystals, placed in the middle of such stacks' channels, HSE06 gave a value for 43, and was 0.13 eV off on average (7% of the gap). That missed our marks, but beat predicting no change between like cases. Against 24 measured levels of transition metals placed likewise, HSE06 was 0.18 eV off on average (13% of the gap). That passed our check. Against 9 measured levels in insulators, which are less surely assigned, HSE06 gave a value for 7, and was 0.54 eV off on average (8% of the insulator's calculated gap), mostly too low. That missed our marks, but beat predicting no change between like cases. Against 36 measured valence offsets at insulators, HSE06 was 0.73 eV off on average (36% of their size), mostly too low. That missed our marks, but beat predicting no change between like cases. HSE06's isotropic hyperfine couplings were a median of 22% from 9 measured ones. That missed our marks, but beat predicting no change between like cases. For SiO₂ on strained Si₀.₅Ge₀.₅(001), the HSE06 barrier for electrons from Si₀.₅Ge₀.₅ into amorphous SiO₂, as a mean over its interfaces, is 0.70 eV (23%) under one laboratory's measurement. On SiO₂ on strained Si₀.₅Ge₀.₅(001): The disorder of so small a cell leaves a built-in field of about 0.5 V/nm in the film, in HSE06, which shifts its levels with depth."], "members": [{"member": "at a depth of -0.3 Å (O208, which was bonded to two Si)", "HSE06": 0.39, "HISS": 0.76, "TASK": 0.19, "r²SCAN": 0.18}, {"member": "at a depth of 0.4 Å (O203, which was bonded to two Si)", "HSE06": 0.21, "HISS": 0.49, "TASK": 0.06, "r²SCAN": -0.02}, {"member": "at a depth of 1.8 Å (O200, which was bonded to two Si)", "HSE06": 0.62, "HISS": 0.95, "TASK": 0.5, "r²SCAN": 0.39}, {"member": "at a depth of 5.6 Å (O153, which was bonded to two Si)", "HSE06": 1.25, "HISS": 1.77, "TASK": 0.92, "r²SCAN": 1.0}], "agreement": {"margin": 0.05, "HISS against HSE06": {"on_each_member's_sign": {"agree": 4, "disagree": 0}, "on_each_pair's_order": {"agree": 6, "disagree": 0}, "mean_difference": 0.375, "mean_absolute_difference_as_percent_of_the_mean_size": 60.7, "mean_absolute_difference_in_changes_between_members_as_percent_of_their_mean_size": 22.7}, "TASK against HSE06": {"on_each_member's_sign": {"agree": 4, "disagree": 0}, "on_each_pair's_order": {"agree": 6, "disagree": 0}, "mean_difference": -0.2, "mean_absolute_difference_as_percent_of_the_mean_size": 32.4, "mean_absolute_difference_in_changes_between_members_as_percent_of_their_mean_size": 20.3}, "r²SCAN against HSE06": {"on_each_member's_sign": {"agree": 3, "disagree": 0, "too_close_to_tell": 1}, "on_each_pair's_order": {"agree": 6, "disagree": 0}, "mean_difference": -0.23, "mean_absolute_difference_as_percent_of_the_mean_size": 37.2, "mean_absolute_difference_in_changes_between_members_as_percent_of_their_mean_size": 3.6}}}]}